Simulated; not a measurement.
{"formula": "Na3PuSb2Te6", "space_group": "C2/m", "property": "band gap", "method": {"name": "HSE06, without phonons or spin–orbit coupling", "program": "dft", "known_error": "We have no test on such magnets, and in our tests on four magnetic dioxides of actinides HSE06 missed the measured gap by 0.3 eV on average."}, "notes": ["Spin–orbit coupling, which is left out, splits a partly filled f shell, and may change this gap markedly.", "Coordinates of k are in the reciprocal axes of the conventional cell.", "The remaining notes are on the crystal's structure and ground state.", "A partly filled 5f shell has several states in r²SCAN, and a calculation can end in one that is up to 0.1 eV per atom above the lowest, with another gap and another ranking of the magnetic orders.", "r²SCAN+rVV10 can choose the wrong magnetic order, or give one to a crystal that really has none."], "caution": "The crystal's structure or ground state is in some doubt; see the notes after the results.", "structure": {"cell": {"a": 7.667, "b": 13.313, "c": 7.867, "beta": 109.03}, "sites": [["Na", "2a", 0, 0, 0], ["Na", "4g", 0, 0.332, 0], ["Pu", "2d", 0, 0.5, 0.5], ["Sb", "4h", 0, 0.1671, 0.5], ["Te", "4i", 0.239, 0, 0.7388], ["Te", "8j", 0.2477, 0.3298, 0.7342]], "relaxed_in": "r²SCAN+rVV10", "starting_structure": "a calculated one from the Alexandria database"}, "values": {"band_gap_eV": 1.74, "gap_type": "direct", "valence_top_at": "zone-boundary point k = (0.5, 0.5, 0)", "conduction_bottom_at": "zone-boundary point k = (0.5, 0.5, 0)", "least_direct_gap_eV": 1.74, "band_gap_with_spin_orbit_eV": null}, "ground_state": {"method": "r²SCAN+rVV10", "program": "dft", "energy_above_hull_meV_per_atom": 5, "band_gap_eV": 0.76, "band_gap_with_spin_orbit_eV": 0.74, "magnetic_order": "ferromagnetic", "kind_of_order_is_decided_in_this_method": false}, "notes_on_the_results": {"notes": ["Both edges belong to the majority spin.", "The conduction bands are as low at the zone-boundary point k = (0, 0, 0.5), to within 0.01 eV.", "HSE06 with spin–orbit coupling isn't set up here for magnets. The change that the coupling makes in r²SCAN+rVV10 would leave a gap of 1.72 eV, but what it does to this partly filled shell there needn't hold in HSE06.", "The remaining notes are on the crystal's structure and ground state.", "The ground state's moments on plutonium are the spins alone, without the orbital moments that spin–orbit coupling brings. The real moments on plutonium, and their order, may be quite different, or they may vanish.", "The magnetic order is undecided, since the states that were compared may fill their orbitals differently."]}, "run_times": {"this_property": ["HSE06 single point with band energies, 2 runs (12 atoms, 3×3×3 k-mesh, bands at 9 k-points, spin-polarised): 9.9 to 15 min each on 16 vCPUs (Intel Xeon).", "PBEsol+U single point, 3 runs (12 atoms, 8 k-points, spin-polarised): 19 s to 2.0 min each on 4 vCPUs (Intel Xeon), summing to 3.4 min.", "PBEsol+U search for the lowest filling of the orbitals (12 atoms, 8 k-points, spin-polarised, light settings): 2.8 min on 4 vCPUs (Intel Xeon).", "Together these used 7.0 vCPU-hours."]}}